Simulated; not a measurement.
{"title": "Re dissolved in TiAl₃", "series": ["Guests in TiAl₃, on the Al site", "Guests in TiAl₃, on the Ti site", "Re in intermetallic compounds, on a host atom's site"], "method": "Plane-wave PAW DFT in our DFT code, in a neutral periodic cell of the ideal crystal, of fixed size, at 0 K, with no zero-point energy or spin–orbit coupling. The learned potential PET-MAD-S 1.6 proposed starting structures, and gives none of the values. r²SCAN relaxed them with quicker settings: a 2×2×2 k-mesh, a smearing of 0.2 eV, coarser grids, larger cores for a host's late metals, and plane waves that fade out around 390 eV. r²SCAN's energies are single points at those structures, on a 6×6×5 mesh (interpolated from a coarser one) with that cutoff at 450 eV and a search for lower electronic and magnetic states, and are extrapolated from a smearing of 0.1 eV to none. PBEsol, RPBE and optB86b-vdW gave single points on the coarse mesh, with spin only where r²SCAN has moments and with those structures stretched to each one's own lattice, and take r²SCAN's correction for the mesh.", "definitions": "A solution energy is that of putting one guest atom in the crystal, and is positive where that costs energy. The guest comes from hexagonal close-packed Re. A removed host atom goes to a reservoir at either of two limits. Each is where the host meets that pure element (hexagonal close-packed Ti; face-centred cubic Al) or, if that comes first, where the other element's vacancies cost nothing. Each method has its own limits, which are named as in r²SCAN. These are outer bounds, which ignore antisites, the host's other compounds and any that the guest would form. A relaxation volume is by how much the defect would swell the crystal at a fixed shape (which the bulk modulus also assumes), from the cell's pressure. The strain energy is roughly what that swelling would take off the solution energy, and hasn't been taken off. A route's highest saddle includes the making of any vacancy, and so is its activation energy in equilibrium, along its easiest direction. Routes and sites that aren't listed aren't compared, and may be lower.", "known_errors": "These solution energies haven't been checked against measurements. In compounds, activation energies were on average 51% off the measured ones, and 9 of 10 were too high. That misses our mark for the values. In tests, a final mesh 1.6 times as dense moved 9 solution energies by 0.03 eV on average (0.9% of their size, and 0.06 eV at most). Cells of twice the size moved 15 solution energies by 0.05 eV on average (1.4% of their size, and 0.19 eV at most). VASP in our DFT code's place moved 9 solution energies by 0.01 eV on average (0.3% of their size, and 0.03 eV at most).", "doubts": ["Some of these results are doubtful; see the notes after them."], "host": {"name": "TiAl₃", "structure": "TiAl₃ type", "space_group": "I4/mmm (139)", "r²SCAN lattice constants, Å": [3.825, 3.825, 8.56], "r²SCAN bulk modulus, GPa": 115, "supercell": "108 sites, at least 11.48 Å from their images", "formation energy, eV per atom": {"r²SCAN": -0.44, "PBEsol": -0.4, "RPBE": -0.39, "optB86b-vdW": -0.4}, "r²SCAN mean Bader charges, e": {"Ti": 0.9, "Al": -0.3}, "r²SCAN chemical potentials, in eV from the pure elements'": {"Ti-rich": {"Ti": 0.0, "Al": -0.58}, "Al-rich": {"Ti": -1.74, "Al": 0.0}}}, "sites": {"on the Ti site": {"solution energy, eV": {"against pure Ti": {"r²SCAN": 0.46, "PBEsol": 0.6, "RPBE": 0.58, "optB86b-vdW": 0.58}, "Ti-rich": {"r²SCAN": 0.46, "PBEsol": 0.6, "RPBE": 0.58, "optB86b-vdW": 0.58}, "Al-rich": {"r²SCAN": -1.28, "PBEsol": -1.01, "RPBE": -0.98, "optB86b-vdW": -1.04}}, "agreement": "r²SCAN, PBEsol, RPBE and optB86b-vdW put its value against pure Ti from 0.46 to 0.60 eV, a spread of 30% of r²SCAN's value.", "in r²SCAN": {"guest's nearest atoms' distances, Å": {"Al": [2.67, 2.67, 2.67, 2.67, 2.87, 2.87, 2.87, 2.87, 2.87, 2.87, 2.87, 2.87]}, "guest's Bader charge, e": -3.91, "guest's Bader volume, Å³": 34.8, "guest's moment, μB": 0.0, "relaxation volume, Å³": -7.6, "those distances in the perfect crystal, Å": {"Al": [2.71, 2.71, 2.71, 2.71, 2.87, 2.87, 2.87, 2.87, 2.87, 2.87, 2.87, 2.87]}, "guest's distance from the site, Å": 0.0, "largest move of a host atom, Å": 0.03, "strain energy of the fixed cell, eV": 0.01, "atoms around the guest (x y z from it, Å)": "Al 1.89 1.89 0.00; Al -1.89 -1.89 0.00; Al 1.89 -1.89 0.00; Al -1.89 1.89 0.00; Al 0.00 -1.90 2.14; Al 1.90 0.00 2.14; Al -1.90 0.00 2.14; Al 0.00 1.90 2.14; Al 0.00 -1.90 -2.15; Al -1.90 0.00 -2.14; Al 0.00 1.90 -2.14; Al 1.90 0.00 -2.15"}}, "on the Al site": {"solution energy, eV": {"against pure Al": {"r²SCAN": 0.9, "PBEsol": 1.0, "RPBE": 0.9, "optB86b-vdW": 0.97}, "Ti-rich": {"r²SCAN": 0.32, "PBEsol": 0.46, "RPBE": 0.38, "optB86b-vdW": 0.43}, "Al-rich": {"r²SCAN": 0.9, "PBEsol": 1.0, "RPBE": 0.9, "optB86b-vdW": 0.97}}, "agreement": "r²SCAN, PBEsol, RPBE and optB86b-vdW put its value against pure Al from 0.90 to 1.00 eV, a spread of 11% of r²SCAN's value.", "in r²SCAN": {"guest's nearest atoms' distances, Å": {"Al": [2.7, 2.7, 2.7, 2.7, 2.81, 2.81, 2.81, 2.81], "Ti": [2.77, 2.78, 2.78, 2.78]}, "guest's Bader charge, e": -3.66, "guest's Bader volume, Å³": 31.8, "guest's moment, μB": 0.0, "relaxation volume, Å³": -1.1, "those distances in the perfect crystal, Å": {"Al": [2.71, 2.71, 2.71, 2.71, 2.87, 2.87, 2.87, 2.87], "Ti": [2.87, 2.87, 2.87, 2.87]}, "guest's distance from the site, Å": 0.0, "largest move of a host atom, Å": 0.1, "strain energy of the fixed cell, eV": 0.0, "atoms around the guest (x y z from it, Å)": "Al 1.91 -1.91 0.00; Al -1.91 1.91 0.00; Al -1.91 -1.91 0.00; Al 1.91 1.91 0.00; Ti 0.00 -1.86 -2.05; Ti 0.00 1.87 -2.05; Ti -1.87 0.00 2.06; Ti 1.87 0.00 2.06; Al 0.00 -1.92 2.05; Al -1.92 0.00 -2.05; Al 1.92 0.00 -2.05; Al 0.00 1.92 2.06", "each Wyckoff site's energy over the lowest, with the quicker settings, eV": [["2b", 0.13], ["4d", 0.0]]}}}, "compared": {"Ti-rich": {"lowest of these sites": {"r²SCAN": "Al site", "PBEsol": "Al site", "RPBE": "Al site", "optB86b-vdW": "Al site"}, "each route's highest saddle over the guest on its lowest site, eV": {"by Al vacancies": {"r²SCAN": 2.91, "PBEsol": 2.75, "RPBE": 2.62, "optB86b-vdW": 2.63}}}, "Al-rich": {"lowest of these sites": {"r²SCAN": "Ti site", "PBEsol": "Ti site", "RPBE": "Ti site", "optB86b-vdW": "Ti site"}, "each route's highest saddle over the guest on its lowest site, eV": {"by Al vacancies": {"r²SCAN": 5.66, "PBEsol": 5.31, "RPBE": 5.01, "optB86b-vdW": 5.17}}}}, "notes_on_the_results": {"doubts": ["The route by Al vacancies has doubts, which its own record lists."]}, "run_times": ["r²SCAN relaxation of the perfect supercell, in our DFT code (108 atoms): 36 s on 16 vCPUs (AMD EPYC).", "r²SCAN single points at the full cutoff, on the fine mesh with a search for lower electronic states, and on the coarse mesh, in our DFT code, 3 runs (108 atoms): 538 to 2,009 s each on 16 vCPUs (AMD EPYC, Intel Xeon).", "single points in PBEsol, RPBE, optB86b-vdW, in our DFT code, 3 runs (108 atoms): 66 to 272 s each on 8 vCPUs (AMD EPYC, Intel Xeon).", "relaxations of a reference crystal or molecule in each functional, in our DFT code, 8 runs (1 to 4 atoms): 5 to 48 s each on 8 vCPUs (AMD EPYC).", "a search for single sites' forms with the learned potential PET-MAD-S 1.6, which only proposes structures, 2 runs (108 atoms): 85 to 145 s each on 4 vCPUs (AMD EPYC).", "r²SCAN relaxations of one site, in our DFT code, 2 runs (108 atoms): 469 to 753 s each on 8 vCPUs (Intel Xeon)."]}